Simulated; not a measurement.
{"material": "amorphous SiO₂", "defect": "Hf in place of Si", "method": "These results are calculated by density functional theory, in the hybrid HSE06 unless a key names another functional. The film is modelled by 6 periodic cells, with no surface, which were chosen from 12 for a low energy, a wide gap and few dangling bonds. First the learned potential PET-MAD-S 1.6 quenched them from the melt at about 80 K/ps, with springs to keep hot anions from pairing. r²SCAN then aged each by keeping whichever of over 100 local disturbances lowered it, and r²SCAN+rVV10 relaxed it to zero stress. Plain r²SCAN then relaxed its atoms once more. Each site is a random Si atom of a cell. The film only relaxes about the defect, and isn't melted or annealed with it, so an impurity that was there during growth may be bonded otherwise. Our plane-wave PAW DFT code relaxed each charge at fixed volume and spin, first in r²SCAN (500 eV) from distorted starts and from the neighbouring charges' structures, and then in HSE06 (450 eV) from the best of those, at the k-point (¼, ¼, ¼), with Γ too for the band edges. Spin–orbit coupling and zero-point motion are left out. Charged cells have Kumagai and Oba's correction, and vertical levels that of Gake et al., both in our own code, with the film's dielectric constants from perturbation theory in r²SCAN, at Γ in one to three of its cells.", "known_error": "In our tests, mostly on vacancies, H and main-group guests in oxides and nitrides, a site's thermodynamic level in HSE06 moved by 0.05 eV in VASP at the same structures (root mean square), by 0.2 in a cell four times as large, and by 0.2 with 60% more starts, which moved a mean of six sites by 0.1. Most hardly moved, and a few by 1 eV or more. Those starts moved HSE06's vertical levels by 0.4 eV, and formation energies in both HSE06 and r²SCAN by 0.2, apart from two sites in Si₃N₄. Where we compared them, HSE06's gaps of such cells lay from about 1.5 eV under measured ones (SiO₂ and AlN) to about 1 over (Nb₂O₅), so whether a level near an edge is in a real film's gap isn't settled.", "check_against_measurements": "In HSE06, eleven vertical levels in amorphous oxides were 0.9 eV from measured absorption, photoemission and detrapping energies (root mean square), which misses our bar of 0.6, though an absorption also has the attraction that these leave out. The error in a change was 1.2 eV, against 2.1 for predicting none. HSE06's thermodynamic levels in two silicate glasses failed against redox potentials in melts: under 80% of pairs were in order, and changes were worse than predicting none. A melt compensates each charge and these cells don't, and the errors follow the defect's charge, by about 1 eV for each unit.", "warnings": ["Some of these results are doubtful; see the notes after them."], "definitions": "A level is the Fermi level at which two relaxed charges are equal in energy, whatever barrier lies between them. A vertical level keeps the atoms of its first charge, and has no attraction between electron and hole. Each method's edges are its own highest filled and lowest empty levels of the same cell with nothing added. They can be tail states, and they and the film's own traps can lie on the miscoordinated atoms that a fast quench leaves. U is the level at which a charge gains an electron less that at which it loses one. It is given only at sites where every carrier is on or beside the defect, and the spin on the Hf changes in both steps with no bond between anions made or broken, so its mean needn't be the difference of the mean levels. A carrier counts as spread if under about half of it lies in a sphere of 15 atoms' volume. So small a cell can't hold a shallow, hydrogen-like state. A state with no unpaired electron is spin-restricted. Each method has its own state of each charge, which is the lowest that it found, except that one with a spread carrier has to be 0.7 eV lower to count, and one with a carrier trapped elsewhere 0.5 eV. Charges that weren't tried can be lower, as the film itself can trap further carriers. A bond is any contact within 0.45 Å of the covalent radii's sum that no third atom bridges at over 80°. Formation energies have the Fermi level at the method's own valence edge, and exchange atoms with hcp Hf and Si. They leave out what the glass itself gained, where undoing the defect shows a gain. If the Hf held all the change, its formal valence would be the charge plus 4.", "charges_tried": ["+1", "0", "−1"], "sites": 6, "levels": [{"charges": "+1/0", "above_valence_edge_in_hse06_ev": {"mean": 0.03, "standard_deviation": 0.17, "sites": 6}, "below_conduction_edge_in_hse06_ev": {"mean": 7.46, "standard_deviation": 0.16, "sites": 6}, "above_valence_edge_by_site_in_hse06_ev": [0.01, 0.26, 0.02, -0.11, -0.19, 0.19], "above_valence_edge_in_r2scan_ev": {"mean": -0.3, "standard_deviation": 0.01, "sites": 2}, "notes_on_hse06": ["At all 6 sites the spin changes on the atoms beside the Hf, and hardly on the Hf itself.", "At 2 of the 6 sites it lies below the valence edge, so charge +1 is at best metastable."]}, {"charges": "0/−1", "above_valence_edge_in_hse06_ev": {"mean": 7.41, "standard_deviation": 0.24, "sites": 6}, "below_conduction_edge_in_hse06_ev": {"mean": 0.08, "standard_deviation": 0.21, "sites": 6}, "above_valence_edge_by_site_in_hse06_ev": [7.78, 7.34, 7.55, 7.43, 7.1, 7.26], "above_valence_edge_in_r2scan_ev": {"mean": 6.44, "standard_deviation": 0.25, "sites": 6}, "notes_on_hse06": ["At 2 of the 6 sites it lies above the conduction edge, so charge −1 is at best metastable."]}], "vertical_levels": [{"from_charge": "+1", "to_charge": "0", "above_valence_edge_in_hse06_ev": {"mean": 1.71, "standard_deviation": 0.39, "sites": 6}, "below_conduction_edge_in_hse06_ev": {"mean": 5.78, "standard_deviation": 0.38, "sites": 6}, "above_valence_edge_by_site_in_hse06_ev": [1.61, 1.94, 1.98, 1.31, 1.24, 2.2]}, {"from_charge": "0", "to_charge": "−1", "above_valence_edge_in_hse06_ev": {"mean": 8.26, "sites": 1}, "below_conduction_edge_in_hse06_ev": {"mean": -0.78, "sites": 1}, "above_valence_edge_by_site_in_hse06_ev": [null, null, null, null, null, 8.26], "notes_on_hse06": ["At 5 of the 6 sites there is no value, as a carrier lay away from the defect, the orbital nearest the gap wasn't the defect's, the changed state wasn't found on it, or a calculation failed. The mean leaves such sites out.", "At 1 of the 6 sites it lies within the conduction band."]}, {"from_charge": "−1", "to_charge": "0", "above_valence_edge_in_hse06_ev": {"mean": 5.6, "standard_deviation": 0.65, "sites": 6}, "below_conduction_edge_in_hse06_ev": {"mean": 1.89, "standard_deviation": 0.65, "sites": 6}, "above_valence_edge_by_site_in_hse06_ev": [6.17, 4.33, 5.86, 5.9, 5.56, 5.78]}], "states_in_hse06": [{"charge": "+1", "sites_by_where_its_carriers_lie": {"on or beside the defect": 6}, "sites_where_it_is_the_lowest_of_the_charges_tried_somewhere_in_the_gap": 4, "sites_by_unpaired_electrons": {"1": 6}, "sites_by_element_with_most_spin": {"O": 6}, "spin_on_the_added_Hf_where_the_state_has_unpaired_electrons": {"mean": -0.02, "standard_deviation": 0.01, "sites": 6}, "bonds_of_the_added_Hf": {"O": {"mean_number": 4.8, "mean_length_angstrom": 2.03}}, "formation_energy_in_r2scan_ev": {"mean": -0.99, "standard_deviation": 0.05, "sites": 2}}, {"charge": "0", "sites_where_it_is_the_lowest_of_the_charges_tried_somewhere_in_the_gap": 6, "sites_by_unpaired_electrons": {"0": 6}, "bonds_of_the_added_Hf": {"O": {"mean_number": 4.5, "mean_length_angstrom": 1.98}}, "formation_energy_in_r2scan_ev": {"mean": -0.85, "standard_deviation": 0.45, "sites": 6}}, {"charge": "−1", "sites_by_where_its_carriers_lie": {"on or beside the defect": 6}, "sites_where_it_is_the_lowest_of_the_charges_tried_somewhere_in_the_gap": 4, "sites_by_unpaired_electrons": {"1": 6}, "sites_by_element_with_most_spin": {"Hf": 5, "Si": 1}, "spin_on_the_added_Hf_where_the_state_has_unpaired_electrons": {"mean": 0.5, "standard_deviation": 0.18, "sites": 6}, "bonds_of_the_added_Hf": {"O": {"mean_number": 4.3, "mean_length_angstrom": 2.03}, "Si": {"mean_number": 0.2, "mean_length_angstrom": 3.29}}, "formation_energy_in_r2scan_ev": {"mean": 5.59, "standard_deviation": 0.52, "sites": 6}}], "film": {"cells": 6, "atoms_in_a_cell": {"O": 72, "Si": 36}, "atoms_of_all_its_cells_by_number_of_bonds_in_r2scan": {"O": {"2": 432}, "Si": {"4": 216}}, "density_in_r2scan_rvv10_g_per_cm3": 2.26, "static_dielectric_constant_in_r2scan": 3.8, "electronic_dielectric_constant_in_r2scan": 2.14, "gap_in_hse06_ev": 7.49, "gap_in_r2scan_ev": 6.37, "cells_found_to_trap_one_hole_stably_with_nothing_added_in_hse06": "2 of 6", "cells_found_to_trap_one_electron_stably_with_nothing_added_in_hse06": "1 of 6"}, "notes_on_the_results": {"warnings": ["HSE06 often shares a hole between two O in silica, as at five of our six sites of Al there, where spin resonance finds it on one."]}, "run_times": ["a batch of r²SCAN relaxations in our DFT code, 68 runs (108 atoms): 15 to 720 s each on 16 vCPUs (AMD EPYC, Intel Xeon).", "a batch of r²SCAN single points in our DFT code, 6 runs (108 atoms): 9 to 12 s each on 16 vCPUs (AMD EPYC).", "a batch of HSE06 relaxations in our DFT code, 35 runs (108 atoms): 70 to 2,325 s each on 16 vCPUs (AMD EPYC, Intel Xeon).", "a batch of HSE06 single points in our DFT code, 12 runs (108 atoms): 28 to 647 s each on 16 vCPUs (AMD EPYC)."]}